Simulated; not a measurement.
{"material": "amorphous SiO₂/largely crystalline HfO₂ with an oxide layer of Tc, at 10.9×10¹⁴ cations/cm²", "family": "thinner and thicker dipole layers between amorphous silica and largely crystalline hafnia", "design": {"dopant": "Tc", "codopant": null, "share": 50, "cations": 12}, "added_cations_1e14_per_cm2": {"Tc": 10.88}, "method": "Learned potentials made this structure. NEP89 quenched the two films, and PET-MAD relaxed them, and then, with every mass set to 25 u, melted the middle of the stack at 5000 K, held it at 3200 K for 4.5 ps, cooled it to 1400 K in 9 ps and then to 100 K, and relaxed it. r²SCAN at 500 eV (PAW, Γ point, dipole correction) then relaxed it for up to 12 steps, towards 0.12 eV/Å. Atoms tagged 0 stayed where the potentials put them, and those tagged 2 moved as one body. The undoped stacks' and crystalline oxides' values were calculated beforehand in the DFT code, with the same PAW files. A threshold shift is the vacuum step of a blank, which is the same stack with a layer of HfO₂, less this stack's. In trials with Tc alone, at eight cations a cell, no chain of bonds joined the silica to the hafnia in 8 of 11 cells. The shift of such a cell is that of two separate faces with the oxide between them, and not of a bonded gate stack. The blank's layer has as many cations as this one. What HSE06 adds to the blank is taken from a blank with eight. No cell was tested for whether bonds still join the silica to the hafnia.", "check_against_measurements": "At this dose the method failed its check. With La, Al and Y, mean shifts from the blank were 0.37 V off, where predicting no shift gives 0.29, though the three came out in the measured order. From the stack with no layer, which wasn't the check's zero, they were 0.20 V off. The measured values were interpolated or scaled from other doses, and the other elements and quantities are unchecked at this one. No measured shift was compared for Tc.", "limits": "There is no silicon channel, gate metal or fixed charge, and the layer was put at the interface by hand. The potentials have no explicit long-range electrostatics. PET-MAD's energies favour large dipoles more than r²SCAN's do, so it probably exaggerates differences between layers. The slab's free faces can set its gap. The melt's height is fixed by an assumed volume for each oxide, which the added thickness mostly repeats.", "note": "This is one small glass. Its step scatters from glass to glass by 0.6 to 1.2 V, depending on the layer, so only the mean of many is a prediction. A state's shares are as the DFT code divides it among the atoms, and another division would give other shares.", "zero_of_the_shifts": "The blank only adds HfO₂ to HfO₂, which should shift nothing, yet its vacuum step lies 0.41 ± 0.05 V from that of the stack with no layer, for an unknown cause. So the zero of these shifts is unsure by about that much, and those from the blank were mostly more negative than the measured ones.", "left_out_of_the_mean_because": "the gap was under 0.2 eV", "r2SCAN": {"vacuum_step_hafnia_less_silica_eV": 1.179, "slab_gap_eV": 0.037, "highest_filled_state_shares": {"Si": 0.0, "O": 0.96, "Hf": 0.04, "Tc": 0.0}, "lowest_empty_state_shares": {"Si": 0.01, "O": 0.49, "Hf": 0.0, "Tc": 0.5}, "threshold_shift_V": -3.031, "largest_force_left_eV_per_angstrom": 1.215, "dopants": {"Tc": {"effective_coordination_number": 3.86, "oxygen_bond_angstrom": 1.719, "share_of_its_oxygens_on_Si": 0.0, "share_of_its_oxygens_on_Hf": 0.38}}, "Si_O_Si_bridges": 48, "oxygens_on_one_Si": 0, "O_O_bonds": 0}, "structure_from_the_learned_potentials": {"cell_angstrom": [10.5, 10.5, 35.0], "elements": "Si O O O O O O Si O Si O O Si O Si Si O O O O O O O Si O Si Si Si O Si O O Si O Si O O O Si Si O O O O O O Si Si O O O O O O Si Si O O O O O Si Si O O O O Si O Si O Si Hf O O Hf O O Hf Hf Hf O O Hf O O Hf O O O O O O Hf Hf O O Hf O O O O O O O O Hf O O Hf O O Hf Hf O O Hf O O O O O O Hf O Hf O O O Hf O O O Hf Hf Hf Hf O O O O O Hf Hf O O O Tc O O O O O O O O O O O O O Tc O O O O O O O O O O O O O O Tc O Tc Tc Tc O O O Tc O O Tc O Tc O O Tc Tc O O O Tc", "tags": "111010101010111010011001010101100011111010010110000111001101001101000001211112221112221121212212111211121112221221221211222121111212212121212222111111111111111111111111111111111111111111111111111111", "positions_angstrom": [[7.31, 4.094, 11.776], [2.534, 10.29, 11.255], [0.845, 5.753, 12.894], [4.388, 4.452, 5.945], [3.732, 8.764, 9.562], [7.135, 4.186, 5.878], [2.27, 2.375, 11.689], [8.097, 5.47, 6.254], [6.996, 2.523, 12.068], [2.338, 1.19, 5.69], [6.437, 1.326, 9.707], [5.652, 2.505, 7.323], [5.052, 7.887, 9.437], [9.812, 6.27, 10.95], [10.027, 5.131, 12.123], [0.326, 8.301, 8.315], [7.444, 6.575, 9.793], [5.387, 7.601, 7.923], [7.51, 8.94, 6.856], [6.817, 10.394, 12.03], [3.69, 5.965, 12.675], [2.685, 3.723, 7.658], [7.8, 0.941, 7.447], [1.383, 3.45, 10.855], [9.202, 10.196, 5.301], [6.244, 1.297, 11.323], [0.176, 9.542, 5.632], [2.207, 6.069, 12.006], [9.549, 5.746, 5.553], [3.206, 1.249, 11.001], [0.478, 8.841, 16.196], [5.148, 8.707, 5.661], [6.307, 1.23, 8.094], [0.181, 9.492, 7.246], [2.443, 8.861, 10.505], [6.032, 5.016, 12.12], [9.408, 8.168, 9.13], [4.82, 6.554, 10.336], [7.35, 5.148, 8.977], [5.132, 10.328, 5.917], [8.521, 4.779, 12.644], [1.743, 5.409, 5.717], [5.978, 4.854, 8.159], [2.131, 4.908, 10.831], [0.517, 6.892, 7.524], [3.365, 1.665, 9.422], [5.087, 6.303, 11.931], [0.481, 6.482, 5.95], [0.49, 7.967, 5.165], [2.345, 2.781, 5.232], [3.814, 0.568, 5.372], [6.208, 8.865, 10.05], [1.269, 8.874, 9.435], [10.454, 3.683, 11.55], [2.765, 4.144, 6.087], [6.256, 7.944, 6.592], [7.617, 4.085, 10.161], [5.826, 7.723, 12.392], [8.501, 5.274, 7.829], [4.673, 1.289, 11.665], [6.557, 0.323, 5.255], [7.849, 10.387, 6.185], [6.64, 8.847, 11.584], [0.281, 8.783, 12.948], [1.267, 0.123, 5.06], [1.073, 2.815, 9.39], [5.297, 0.058, 7.543], [2.272, 2.344, 8.403], [1.971, 1.234, 7.273], [5.749, 4.013, 6.769], [7.004, 6.656, 5.974], [8.792, 7.302, 10.297], [10.083, 2.197, 29.505], [9.508, 9.804, 20.935], [6.934, 2.585, 23.768], [5.724, 5.359, 20.254], [6.489, 9.273, 17.428], [3.685, 3.945, 29.931], [2.242, 7.444, 28.41], [4.833, 5.694, 29.497], [5.051, 3.695, 23.031], [7.819, 5.673, 19.908], [9.747, 5.087, 15.187], [10.081, 5.696, 29.513], [6.083, 5.695, 27.913], [6.125, 0.444, 29.879], [1.21, 9.193, 25.731], [6.134, 5.435, 23.539], [8.933, 7.447, 29.94], [2.273, 0.212, 17.471], [8.936, 0.453, 29.939], [0.798, 5.782, 22.445], [8.934, 3.944, 29.935], [4.831, 9.191, 29.503], [7.894, 9.06, 25.526], [0.832, 9.189, 27.928], [4.77, 3.393, 25.059], [3.231, 2.078, 25.789], [2.566, 6.263, 20.51], [0.876, 3.947, 29.878], [9.264, 4.146, 21.61], [10.49, 5.963, 19.792], [9.325, 6.888, 17.418], [3.36, 9.193, 28.116], [4.796, 0.959, 25.787], [4.212, 4.614, 21.337], [2.878, 5.704, 25.395], [8.612, 2.197, 28.116], [0.876, 0.446, 29.878], [7.498, 7.446, 28.406], [4.762, 6.591, 25.182], [3.684, 7.444, 29.93], [10.083, 9.195, 29.515], [5.037, 0.419, 21.327], [8.611, 9.198, 28.129], [3.357, 5.694, 28.114], [7.802, 2.376, 21.986], [0.839, 2.195, 27.922], [2.576, 3.946, 26.324], [6.15, 1.325, 19.382], [0.831, 5.699, 27.926], [3.363, 2.193, 28.121], [6.125, 3.951, 29.878], [6.396, 2.104, 25.699], [3.685, 0.442, 29.934], [6.684, 5.649, 25.545], [7.213, 3.882, 26.302], [2.262, 7.589, 26.204], [6.897, 8.559, 23.942], [7.499, 0.447, 28.411], [2.081, 0.459, 26.351], [8.61, 5.697, 28.125], [6.124, 7.441, 29.874], [10.092, 6.696, 24.073], [7.496, 3.947, 28.406], [5.41, 7.39, 23.255], [4.831, 2.194, 29.51], [9.747, 1.923, 22.838], [6.085, 2.201, 27.927], [1.719, 2.212, 24.228], [0.875, 7.446, 29.888], [6.086, 9.19, 27.921], [2.247, 3.944, 28.405], [2.248, 0.443, 28.407], [5.646, 6.713, 18.655], [5.599, 3.967, 18.595], [9.056, 10.382, 18.225], [0.02, 1.897, 24.39], [7.549, 0.452, 26.158], [2.636, 10.031, 24.215], [3.574, 1.294, 19.916], [8.282, 8.365, 11.566], [2.187, 7.585, 11.438], [4.418, 1.868, 22.475], [9.411, 3.998, 17.695], [9.842, 0.577, 11.833], [8.786, 10.108, 14.183], [3.254, 7.243, 23.029], [9.075, 6.976, 22.073], [2.943, 7.944, 14.759], [7.282, 5.139, 16.389], [8.932, 5.235, 16.653], [1.69, 6.722, 17.391], [4.077, 8.335, 17.34], [0.964, 5.706, 24.929], [4.306, 1.775, 17.357], [4.871, 9.424, 19.77], [8.488, 5.832, 24.671], [7.412, 8.474, 19.708], [7.269, 7.426, 26.359], [5.729, 6.954, 21.376], [6.91, 0.659, 21.768], [10.237, 0.308, 25.004], [0.591, 8.749, 18.94], [1.014, 8.345, 23.657], [4.491, 9.332, 22.541], [0.437, 7.823, 17.521], [3.117, 4.722, 23.484], [5.783, 2.324, 18.03], [2.586, 8.922, 22.849], [4.215, 7.497, 15.808], [5.711, 7.919, 15.111], [6.52, 3.713, 21.33], [1.732, 3.73, 21.056], [2.392, 1.418, 18.628], [9.776, 8.332, 25.4], [8.814, 1.831, 20.141], [9.692, 0.399, 19.687], [9.8, 3.017, 25.381], [2.306, 5.145, 21.749], [7.006, 2.215, 16.891], [0.895, 1.033, 19.65], [9.41, 9.701, 12.691], [9.242, 5.714, 20.89], [2.071, 2.957, 18.051], [4.213, 5.815, 16.035], [2.075, 9.543, 21.386], [5.988, 8.466, 18.81]]}, "structure_after_r2SCAN": {"cell_angstrom": [10.5, 10.5, 35.0], "elements": "Si O O O O O O Si O Si O O Si O Si Si O O O O O O O Si O Si Si Si O Si O O Si O Si O O O Si Si O O O O O O Si Si O O O O O O Si Si O O O O O Si Si O O O O Si O Si O Si Hf O O Hf O O Hf Hf Hf O O Hf O O Hf O O O O O O Hf Hf O O Hf O O O O O O O O Hf O O Hf O O Hf Hf O O Hf O O O O O O Hf O Hf O O O Hf O O O Hf Hf Hf Hf O O O O O Hf Hf O O O Tc O O O O O O O O O O O O O Tc O O O O O O O O O O O O O O Tc O Tc Tc Tc O O O Tc O O Tc O Tc O O Tc Tc O O O Tc", "tags": "111010101010111010011001010101100011111010010110000111001101001101000001211112221112221121212212111211121112221221221211222121111212212121212222111111111111111111111111111111111111111111111111111111", "positions_angstrom": [[7.304, 4.052, 11.739], [2.669, 10.22, 11.184], [0.677, 5.731, 12.937], [4.388, 4.452, 5.945], [3.456, 8.504, 9.358], [7.135, 4.186, 5.878], [2.236, 2.325, 11.653], [8.097, 5.47, 6.254], [7.027, 2.478, 12.041], [2.338, 1.19, 5.69], [6.435, 1.307, 9.698], [5.652, 2.505, 7.323], [4.891, 7.826, 9.406], [9.736, 6.256, 10.901], [9.959, 5.107, 12.072], [0.326, 8.301, 8.315], [7.374, 6.584, 9.765], [5.387, 7.601, 7.923], [7.51, 8.94, 6.856], [6.829, 10.354, 11.997], [3.712, 5.829, 12.662], [2.685, 3.723, 7.658], [7.8, 0.941, 7.447], [1.367, 3.471, 10.882], [9.202, 10.196, 5.301], [6.236, 1.281, 11.31], [0.176, 9.542, 5.632], [2.14, 6.107, 12.243], [9.549, 5.746, 5.553], [3.211, 1.23, 10.981], [-0.124, 8.682, 15.724], [5.148, 8.707, 5.661], [6.307, 1.23, 8.094], [0.181, 9.492, 7.246], [2.358, 8.786, 10.511], [6.001, 4.929, 12.041], [9.336, 8.099, 8.993], [4.775, 6.514, 10.339], [7.344, 5.149, 8.974], [5.132, 10.328, 5.917], [8.47, 4.765, 12.62], [1.743, 5.409, 5.717], [5.978, 4.854, 8.159], [2.062, 4.938, 10.995], [0.517, 6.892, 7.524], [3.374, 1.657, 9.403], [5.068, 6.228, 11.928], [0.481, 6.482, 5.95], [0.49, 7.967, 5.165], [2.345, 2.781, 5.232], [3.814, 0.568, 5.372], [5.89, 8.928, 10.094], [1.068, 8.9, 9.576], [10.391, 3.654, 11.503], [2.765, 4.144, 6.087], [6.256, 7.944, 6.592], [7.632, 4.066, 10.127], [5.862, 7.628, 12.386], [8.501, 5.274, 7.829], [4.676, 1.299, 11.657], [6.557, 0.323, 5.255], [7.849, 10.387, 6.185], [6.552, 8.796, 11.536], [0.162, 9.254, 12.355], [1.267, 0.123, 5.06], [1.1, 2.863, 9.387], [5.297, 0.058, 7.543], [2.272, 2.344, 8.403], [1.971, 1.234, 7.273], [5.749, 4.013, 6.769], [7.004, 6.656, 5.974], [8.75, 7.301, 10.222], [9.368, 2.376, 29.249], [8.764, 9.94, 20.488], [6.186, 2.7, 23.473], [4.969, 5.52, 19.983], [5.459, 9.332, 16.989], [2.97, 4.125, 29.676], [1.527, 7.624, 28.154], [4.118, 5.873, 29.242], [4.312, 3.863, 22.755], [7.066, 5.919, 19.61], [9.395, 4.887, 15.236], [9.366, 5.876, 29.257], [5.368, 5.874, 27.657], [5.41, 0.623, 29.623], [0.462, 9.368, 25.544], [5.396, 5.588, 23.269], [8.218, 7.627, 29.684], [1.524, 0.513, 17.064], [8.221, 0.632, 29.684], [0.031, 5.903, 22.182], [8.219, 4.124, 29.679], [4.116, 9.371, 29.247], [7.144, 9.235, 25.294], [0.117, 9.369, 27.672], [4.006, 3.502, 24.738], [2.486, 2.253, 25.554], [1.801, 6.435, 20.27], [0.161, 4.127, 29.622], [8.486, 4.326, 21.297], [9.734, 6.179, 19.528], [8.56, 6.953, 17.064], [2.645, 9.372, 27.86], [4.048, 1.133, 25.614], [3.46, 4.738, 21.02], [2.17, 5.907, 25.159], [7.897, 2.377, 27.86], [0.161, 0.626, 29.622], [6.783, 7.626, 28.15], [4.055, 6.75, 24.924], [2.969, 7.624, 29.674], [9.368, 9.375, 29.259], [4.26, 0.576, 21.01], [7.896, 9.378, 27.873], [2.642, 5.874, 27.858], [7.049, 2.546, 21.707], [0.124, 2.375, 27.666], [1.867, 4.139, 26.055], [5.387, 1.465, 18.907], [0.116, 5.879, 27.67], [2.648, 2.373, 27.865], [5.41, 4.131, 29.622], [5.65, 2.266, 25.448], [2.97, 0.622, 29.678], [5.988, 5.825, 25.279], [6.456, 4.051, 26.028], [1.56, 7.798, 25.953], [6.177, 8.724, 23.697], [6.784, 0.627, 28.156], [1.312, 0.636, 26.087], [7.895, 5.877, 27.869], [5.409, 7.62, 29.618], [9.346, 6.88, 23.802], [6.781, 4.127, 28.15], [4.69, 7.57, 22.987], [4.116, 2.374, 29.254], [8.99, 2.04, 22.534], [5.37, 2.38, 27.672], [0.984, 2.38, 23.936], [0.16, 7.626, 29.632], [5.37, 9.37, 27.665], [1.532, 4.124, 28.149], [1.533, 0.623, 28.151], [4.764, 6.893, 18.36], [5.13, 4.15, 18.257], [8.365, 10.612, 17.831], [-0.715, 2.071, 24.085], [6.835, 0.644, 25.889], [2.09, 10.22, 24.028], [2.826, 1.556, 19.541], [8.203, 8.418, 11.389], [2.173, 7.567, 11.518], [3.68, 2.038, 22.13], [8.427, 4.051, 17.67], [9.39, 0.754, 10.988], [9.008, 10.878, 13.702], [2.547, 7.503, 22.814], [8.327, 7.16, 21.808], [2.205, 7.182, 14.108], [6.722, 5.144, 15.796], [8.269, 5.212, 16.45], [0.886, 6.606, 17.175], [2.966, 8.165, 16.68], [0.276, 5.978, 24.647], [3.468, 2.156, 17.059], [4.05, 9.585, 19.388], [7.791, 5.968, 24.392], [6.668, 8.697, 19.264], [6.584, 7.583, 26.108], [5.017, 7.102, 21.1], [6.144, 0.855, 21.348], [9.531, 0.503, 24.755], [-0.106, 8.845, 18.485], [0.301, 8.604, 23.33], [3.833, 9.514, 22.235], [-0.269, 7.815, 17.153], [2.379, 4.938, 23.183], [5.06, 2.532, 17.614], [1.89, 9.184, 22.66], [3.328, 7.007, 15.461], [4.925, 7.283, 14.923], [5.798, 3.909, 21.045], [0.973, 3.854, 20.766], [1.669, 1.693, 18.242], [9.05, 8.526, 25.113], [8.086, 2.014, 19.803], [8.963, 0.607, 19.314], [9.043, 3.204, 25.045], [1.534, 5.272, 21.463], [6.159, 2.332, 16.367], [0.18, 1.18, 19.283], [9.227, 10.109, 12.227], [8.475, 5.912, 20.61], [1.205, 3.211, 17.727], [3.235, 5.429, 16.08], [1.46, 9.952, 21.219], [5.194, 8.619, 18.473]]}, "run_times": ["melt and quench of 2 cells with the learned potential PET-MAD, 64 runs (198 atoms): 2,517 to 8,341 s each on 4 vCPUs (AMD EPYC, Intel Xeon).", "r²SCAN relaxation, 91 runs (198 atoms): 390 to 1,770 s each on 16 vCPUs (AMD EPYC, Intel Xeon).", "HSE06 single point (198 atoms): 1,706 s on 16 vCPUs (AMD EPYC).", "r²SCAN relaxation, 2 runs (198 atoms): 1,779 to 1,845 s each on 16 vCPUs (AMD EPYC, Intel Xeon)."]}